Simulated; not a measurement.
{"formula": "Ti5Ge3", "space_group": "P6_3/mcm", "property": "relaxed structure and ground state", "method": {"name": "AM05", "program": "VASP 6.6.1", "in_general": "The crystal is relaxed with density functional theory in VASP, a plane-wave PAW code, using AM05, a GGA functional, with spin. DFT starts from a learned potential's guess (PET-MAD or PET-OMat) where that lies near the starting structure, and from the starting structure too where the guess goes far. A few collinear magnetic orders are tried wherever a moment survives, and the relaxation keeps the starting symmetry unless such an order lowers it. All this is at 0 K, for perfectly ordered crystals, without zero-point energy, spin–orbit coupling, a Hubbard U or long-range dispersion forces. VASP gives the energies, forces and stresses, and our own optimiser moves the atoms and the cell, with the stress corrected for the finite cutoff."}, "structure": {"cell": {"a": 7.494, "c": 5.139}, "sites": [["Ti", "4d", "1/3", "2/3", 0], ["Ti", "6g", 0.25, 0, 0.25], ["Ge", "6g", 0.6095, 0, 0.25]], "relaxed_in": "AM05", "starting_structure": "a measured one from the Crystallography Open Database", "before_relaxation": {"space_group": "P6_3/mcm", "cell": {"a": 7.537, "c": 5.223}, "sites": [["Ti", "4d", "1/3", "2/3", 0], ["Ti", "6g", 0.23, 0, 0.25], ["Ge", "6g", 0.6, 0, 0.25]]}}, "values": {"volume_Å3_per_atom": 15.62, "density_g_per_cm3": 6.08, "formation_energy_eV_per_atom": -0.771, "band_gap_eV": 0.0, "magnetic_order": "none"}, "measured": ["Measured at an unlisted temperature: a = 7.537 Å and c = 5.223 Å (Journal of Metals 3, 772, 1951; COD 1539020). The relaxed volume is 2.7% smaller. In the measured cell, the relaxed fractional coordinates put every atom within 0.16 Å of its measured place."], "notes_on_the_results": {"notes": ["Relaxed Ti₅Ge₃: space group P6_3/mcm, 16 atoms in the primitive cell, 15.62 Å³ per atom, 6.08 g/cm³", "Neighbours: Ti1 has 8 Ti (2 at 2.57 and 6 at 3.14 Å) and 6 Ge at 2.65 Å. Ti2 has 5 Ge (2 at 2.57, 1 at 2.69 and 2 at 2.78 Å) and 10 Ti (4 at 3.14, 4 at 3.18 and 2 at 3.25 Å). Ge has 9 Ti at 2.57 to 2.78 Å and 2 Ge at 3.05 Å.", "Formation energy: −0.771 eV per atom, from ω-Ti (space group P6/mmm; AM05 puts this form 16 meV per atom lower than hcp Ti) and Ge (space group Fd-3m).", "Magnetism: no moments. No lower state came from starting with parallel spins.", "Band gap (AM05): none, so it is a metal. The density of states at the Fermi level, averaged over about 0.1 eV, is 0.58 per eV per atom."]}, "run_times": {"this_calculation": ["VASP, AM05 single point, 4 runs (16 atoms): from 81 s (36 k-points, spin-polarised, light settings) to 3.8 min (216 k-points) on 32 vCPUs, summing to 9.1 min.", "The learned potential PET-OMat, finite-difference Hessian to precondition DFT's relaxation, 2 runs (16 atoms): 11 to 18 s each on 4 vCPUs (AMD EPYC).", "VASP, AM05 relaxation, 2 runs (16 atoms): 4.3 min (96 k-points, 4 steps) and 6.2 min (216 k-points, 3 steps) on 32 vCPUs.", "VASP, AM05 single point with band energies (16 atoms, 216 k-points, bands at 68 k-points): 4.5 min on 32 vCPUs (Intel Xeon).", "Together these used 13 vCPU-hours."]}}